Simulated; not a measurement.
{"formula": "CrNi3", "space_group": "I4/mmm", "property": "magnetic ground state among collinear orders", "method": {"name": "r²SCAN", "program": "dft", "known_error": "On metals of V to Ni other than oxides and halides in our tests, it told rightly whether a magnet has a net moment or is an antiferromagnet in 82 of 96, made strong magnets' net moments 14% too large on average, and gave moments to 13 of 22 that have no magnetic order. Its competing phases and elements may have used any of our builds. Put on one zero, their energies agreed within 0.13 meV per atom in nine of ten, but about one magnetic run in fifty ended in another state."}, "notes": ["The moments are spins alone, and a site's is that within a sphere whose radius is about 0.4 of its atom's shortest bond.", "A label such as Ni1 counts that element's sites, in the structure's order.", "Moments that are too large can reverse the polarisation's sign, as they do in iron.", "r²SCAN puts the magnetic metals Cr, Fe and Co too low in energy beside many of their compounds, so one that has been made can seem unstable, most of all where that element is among its competing phases.", "In our tests r²SCAN made most magnetic metals' net moments too large, a few by over half. A weak moment can be several times too large, and even a large one may not be real."], "caution": "Some of these results are doubtful; see the notes after them.", "structure": {"cell": {"a": 3.495, "c": 7.153}, "sites": [["Cr", "2a", 0, 0, 0], ["Ni", "2b", 0, 0, 0.5], ["Ni", "4d", 0, 0.5, 0.25]], "relaxed_in": "r²SCAN", "starting_structure": "a calculated one from the Alexandria database"}, "values": {"magnetic_order": "ferrimagnetic", "kind_of_order_is_decided_in_this_method": true, "net_moment_μB_per_formula_unit": 0.39, "magnetisation_T": 0.1, "site_moments_μB": {"Cr": [2.33, -2.4], "Ni1": [0.22, -0.02], "Ni2": 0.19}, "spin_polarisation_at_fermi_level_percent": -24, "list_of_orders": [{"order": "the ground state's order (spins opposed in none of the Cr–Cr pairs at 3.50 Å, all at 4.33 Å and none at 7.10 Å)", "energy_meV_per_magnetic_atom": -67}, {"order": "spins opposed in all of the Cr–Cr pairs at 3.50 Å, half at 4.33 Å and none at 7.10 Å", "energy_meV_per_magnetic_atom": -62}, {"order": "spins opposed in all of the Cr–Cr pairs at 3.50 Å, half at 4.33 Å and all at 7.10 Å", "energy_meV_per_magnetic_atom": -55}, {"order": "spins opposed in half of the Cr–Cr pairs at 3.50 Å, 3/4 at 4.33 Å and none at 7.10 Å", "energy_meV_per_magnetic_atom": -14.5}, {"order": "parallel spins", "energy_meV_per_magnetic_atom": 0}]}, "ground_state": {"method": "r²SCAN", "program": "dft", "energy_above_hull_meV_per_atom": 20}, "notes_on_the_results": {"notes": ["By their coarse meshes of k-points, the list's energies can be several meV off.", "The polarisation is averaged over about 0.1 eV, and is negative since it favours the minority spin.", "Spins are parallel out to 3.50 Å, and opposed in all of the Cr–Cr pairs at 4.35 Å and in none at 4.94 Å.", "This is the lowest state found from eight collinear starts. The list's distances and energies, per Cr, are from rougher runs with fewer k-points, on the structure relaxed from parallel spins. With the two compared states relaxed and with the full k-points, this state lies 72 meV per Cr below parallel spins. The list leaves out further states, from +26 up."]}}